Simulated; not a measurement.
{"formula": "SbBO3", "space_group": "P-1", "property": "orbital make-up of the electronic states", "method": {"name": "r²SCAN+rVV10, with Löwdin's projections of the states", "program": "our DFT code", "known_error": "In our tests on 61 crystals, our DFT code and VASP agreed within 0.05 eV on a centre and 1 point on a share nine times in ten, but another choice of orbitals often changes a share by 10 to 60% of itself, and typically moves a centre by 0.1 eV, or by 0.3 for an early metal's d and 0.7 for a metal's p."}, "notes": ["Our DFT code projects the states on free atoms' orbitals, made orthogonal by Löwdin's method, and our own script averages over energy, so counts and shares are approximate.", "A shell's centre is the mean energy of the middle 80% of its filled states, over all its element's atoms, and its marks are the means around their 10% and 90% points. Its count includes its share of the bonds, so a formally empty shell has one too.", "What a shell has below the lowest energy that is counted, as in the 2s bands of N, O and F, is left out, so its count can be short.", "Energies are from the valence-band top, and states are counted down to −12 eV, or −17 for Sb 5s. A shell may have gaps between its marks, so its centre is a mean and needn't be a level. Weight in a distant band can pull a mark far out, and the centre too.", "The shares of the highest filled and the lowest empty state are means over any states that are degenerate with them. Those within 0.3 eV can differ, since a flatter band nearby can outweigh that state.", "The rest of the states lies in shells that aren't named, such as most elements' outer s, or in no orbital, as between the atoms.", "These states are calculated without spin–orbit coupling, which would split Sb 5p.", "The remaining notes are on the crystal's structure and ground state.", "The gap in r²SCAN+rVV10 is typically 20 to 30% too narrow, by our tests."], "caution": "The crystal's structure or ground state is in some doubt; see the notes after the results.", "values": {"filled_shells": {"Sb 5s": {"electrons_per_atom": 1.6, "centre_eV": -6.54, "lower_mark_eV": -10.1, "upper_mark_eV": -0.9}, "Sb 5p": {"electrons_per_atom": 1.5, "centre_eV": -4.45, "lower_mark_eV": -7.4, "upper_mark_eV": -1.1}, "B 2p": {"electrons_per_atom": 1.0, "centre_eV": -5.65, "lower_mark_eV": -8.1, "upper_mark_eV": -3.3}, "O 2p": {"electrons_per_atom": 5.0, "centre_eV": -4.12, "lower_mark_eV": -8.0, "upper_mark_eV": -1.7}}, "shares_within_0.3_eV_of_the_valence_band_top_percent": {"O 2p": 55, "Sb 5s": 25, "Sb 5p": 15, "B 2p": 1, "the rest": 3}, "shares_within_0.3_eV_of_the_conduction_band_bottom_percent": {"Sb 5p": 68, "O 2p": 10, "B 2p": 3, "Sb 5s": 1, "the rest": 18}, "shares_of_the_highest_filled_state_percent": {"O 2p": 56, "Sb 5s": 26, "Sb 5p": 14, "B 2p": 1, "the rest": 3}, "shares_of_the_lowest_empty_state_percent": {"Sb 5p": 68, "O 2p": 9, "B 2p": 2, "the rest": 19}}, "structure": {"cell": {"a": 4.759, "b": 6.378, "c": 6.175, "alpha": 90.38, "beta": 78.74, "gamma": 46.13}, "sites": [["Sb", "2i", -0.1489, 0.3978, 0.2445], ["B", "2i", 0.2452, 0.0095, 0.788], ["O", "2i", 0.0299, 0.9985, 0.2237], ["O", "2i", 0.1091, 0.2647, 0.9069], ["O", "2i", 0.3506, 0.2282, 0.3206]], "relaxed_in": "r²SCAN+rVV10", "starting_structure": "a calculated one from the Materials Project"}, "ground_state": {"method": "r²SCAN+rVV10", "program": "our DFT code", "energy_above_hull_meV_per_atom": 54, "magnetic_order": "none"}, "notes_on_the_results": {"notes": ["The remaining notes are on the crystal's structure and ground state.", "The crystal's relaxation moved far from the starting structure.", "Another structure of this formula, one built by analogy with a form of BiBO₃, in space group P2_1/c, lies 20 meV per atom below the crystal."]}, "run_times": {"this_property": ["Our DFT code, r²SCAN+rVV10 single point with density of states (10 atoms, 180 k-points, 1,440-point k-mesh for the density of states): 26 s on 16 vCPUs (AMD EPYC)."]}}